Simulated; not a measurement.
{"molecule": "FCN", "what": "The cross section and rate for the ionisation of cyanogen fluoride by electrons, with its polarisability, in the gas", "formula": "CFN", "smiles": "FC#N", "about": "Each species is calculated as one molecule in vacuum, in its lowest form found. Molecules are chosen to fill series, and some have never been made.", "series": ["The ions of the nitriles XCN, in the gas"], "method": {"structure": "The lowest form found of the neutral, a singlet, from starts that the learned potential OrbMol-v2 proposed. It was relaxed in ωB97X-D3(BJ), in PySCF.", "cross_section": "The binary-encounter-Bethe (BEB) model of Kim and Rudd (Phys. Rev. A 50, 3954), a formula with no fitted constant, on the binding and kinetic energies of Hartree–Fock orbitals from PySCF 2.15.1. Those are in def2-TZVP. The level with the largest share (99%) of the orbital that ωB97X-D3(BJ)'s ion lacks is moved to ωB97M-V's vertical ionisation energy, as is any that lies above that, and the others keep Hartree–Fock's energies, which are often too deep. The rates depend strongly on those levels, so they're rougher than the peak. It's the total over all the ions that a collision gives, but leaves out excitation followed by autoionisation. Orbitals of like energies are listed together.", "on_G₀W₀'s_levels": "The same sum, on ωB97X-D3(BJ)'s orbitals in that basis, with their binding energies from PySCF's G₀W₀ (density-fitted, by analytic continuation), and with no level moved. Each estimates a band of the photoelectron spectrum, without spin–orbit coupling, though beyond about 20 eV a real band often breaks up into satellites. Levels that DFT puts deeper than 40 eV only keep DFT's energies, and are marked so. A level's make-up is Löwdin's, in the free atoms' orbitals.", "dipole_and_polarisability": "ωB97M-V without its VV10 term, in PySCF, with all electrons in x2c-TZVPPall and diffuse functions. The polarisability is the electronic part alone, from the dipole in small static fields."}, "checks_against_measurements": ["On 13 measured peak cross sections of main-group molecules (etchants, CO2 and halides of Si, Ga, Ge and Sn), BEB on Hartree–Fock's levels is off by a mean of 1.54 Å² (20.6%), and it misses the limits that were set beforehand (20% in values, 50% in their differences, and 85% of those with the right sign). Its mean signed error is -9.8%, and its largest is 3.71 Å². Its differences between related molecules are 38% off, and 10 of the 11 that are clearly not zero have the right sign. On those 13, BEB on G₀W₀'s levels is off by 22.7%, and misses the limits too. On 7 more (alcohols, oxides of nitrogen and C2H2), which are too few to judge, the two are off by 12.5% and 20.6%, or 16.1% and 19.5% with a rough value for SiMe4.", "The rates, and the cross sections away from the peak, aren't checked.", "On 240 measured photoelectron bands up to 20 eV, of 50 small closed-shell molecules with no metal (matched in order), G₀W₀ is off by a mean of 0.24 eV (1.6%) and at most 1.0 eV, which passes the limit of 3% that was set beforehand. On 58 measured first bands of closed shells, many with heavy atoms, G₀W₀ is off by a mean of 0.15 eV (1.3%) and at most 0.5 eV, which passes the limit of 3% that was set beforehand. Radicals' aren't checked.", "On 16 measured polarisabilities (of hydrides, halides, three metallocenes and OsO4), ωB97M-V is off by a mean of 0.31 Å³ (3.6%), which passes the limit of 6% that was set beforehand, as do its trends. Its mean signed error is -2.2%, and its largest is 0.93 Å³. Its differences between related molecules are 11% off, and 23 of the 23 that are clearly not zero have the right sign."], "vertical_ionisation_energy_eV": {"ωB97M-V": 13.41, "PBE0-D3(BJ)": 13.43, "r²SCAN-D4": 13.34, "B2GP-PLYP-D3(BJ)": 13.64, "CCSD(T)": 13.68}, "Hartree–Fock_orbitals_[binding_eV,kinetic_eV,electrons]": [[13.7, 45.2, 4, "moved to the ionisation energy"], [16.3, 56.6, 2], [22.1, 80.4, 4], [25.2, 82.6, 2], [34.3, 62.6, 2], [47.9, 101.5, 2], [310.0, 435.8, 2], [424.7, 602.1, 2], [719.4, 1013.4, 2]], "BEB_cross_section_Å²": {"15 eV": 0.169, "20 eV": 0.798, "30 eV": 1.95, "50 eV": 3.22, "70 eV": 3.71, "100 eV": 3.87, "200 eV": 3.4, "500 eV": 2.17, "1000 eV": 1.36}, "its_peak": {"eV": 100, "Å²": 3.87}, "BEB_rate_coefficient_for_Maxwellian_electrons_m³_per_s": {"kT = 2 eV": {"value": 2.3e-17, "with_the_methods'_highest_and_lowest_ionisation_energies": [2e-17, 2.4e-17]}, "kT = 3 eV": {"value": 3e-16, "with_the_methods'_highest_and_lowest_ionisation_energies": [2.7e-16, 3.1e-16]}, "kT = 5 eV": {"value": 2.8e-15, "with_the_methods'_highest_and_lowest_ionisation_energies": [2.6e-15, 2.8e-15]}, "kT = 10 eV": {"value": 1.9e-14, "with_the_methods'_highest_and_lowest_ionisation_energies": [1.8e-14, 1.9e-14]}}, "on_G₀W₀'s_levels": {"G₀W₀_levels_[binding_eV,kinetic_eV,electrons,make-up]": [[13.6, 50.5, 4, "53% N 2p, 29% C 2p"], [14.6, 57.6, 2, "63% N 2p, 30% N 2s"], [19.8, 77.1, 4, "81% F 2p"], [23.2, 85.8, 2, "73% F 2p"], [29.6, 64.2, 2, "43% N 2s, 23% C 2s"], [40.5, 101.6, 2, "76% F 2s", "DFT's"], [283.5, 435.2, 2, "99% C 1s", "DFT's"], [393.0, 601.4, 2, "100% N 1s", "DFT's"], [677.4, 1012.8, 2, "100% F 1s", "DFT's"]], "BEB_cross_section_Å²": {"15 eV": 0.152, "20 eV": 0.825, "30 eV": 2.11, "50 eV": 3.51, "70 eV": 4.03, "100 eV": 4.2, "200 eV": 3.68, "500 eV": 2.34, "1000 eV": 1.47}, "its_peak": {"eV": 99, "Å²": 4.2}, "BEB_rate_coefficient_for_Maxwellian_electrons_m³_per_s": {"kT = 2 eV": 2.3e-17, "kT = 3 eV": 3.1e-16, "kT = 5 eV": 2.9e-15, "kT = 10 eV": 2e-14}, "agreement": "Its first level, at 13.57 eV, is 1% above ωB97M-V's vertical ionisation energy. Its peak is 8% above that on Hartree–Fock's levels, and its rate at kT = 3 eV is 3% above theirs."}, "in_ωB97M-V": {"dipole_moment_D": 2.28, "mean_polarisability_Å³": 2.74}, "atoms_in_ωB97X-D3(BJ)_Å": "F 0.000 0.000 0.000; C -1.261 -0.114 0.000; N -2.405 -0.217 0.001", "run_times": ["ωB97X-D3(BJ) relaxations of a neutral species, with its vibrations, and its single points in four functionals and with spin–orbit coupling, and its ions at that structure, its Hartree–Fock orbitals and its dipole in small fields, in PySCF (3 atoms): 39 s on 4 vCPUs (AMD EPYC).", "ωB97X-D3(BJ) single points of a neutral and its cation, with the neutral's Hartree–Fock orbitals and G0W0 levels, in PySCF (3 atoms): 8 s on 4 vCPUs (AMD EPYC)."]}